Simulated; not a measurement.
{"formula": "BaF2", "space_group": "Pnma", "property": "point defect", "of": {"defect": "Cl on F's site", "site": ["F", "4c", 0.4699, 0.25, 0.8305]}, "method": {"name": "r²SCAN supercell at one k-point, searched from several starting structures in PBEsol, relaxed in VASP, given its energies by single points in our DFT code, corrected for its size, and set against HSE06's band edges", "program": "VASP 6.6.1 for the supercells' structures, with our DFT code for their energies, our DFT code for the band edges and the permittivity, and pydefect 0.10.1 for the correction", "known_error": "This sort of defect wasn't checked systematically, but donors' levels deeper than 0.1 eV were 0.4 eV from measured ones on average, and anion vacancies' 0.6 eV; formation energies were 0.5 eV off for Schottky and Frenkel pairs, nearly all in halides, and a like calculation of neutral oxygen vacancies was 0.8 eV off. All those tests but the oxygen vacancies' had VASP's energies for the supercells, and not our DFT code's. The cells weren't relaxed again in our DFT code, which would usually change the energies only slightly. A capture's relaxation and emission peak are more sensitive to that."}, "notes": ["The remaining notes are on the crystal's structure and ground state.", "A real form can lie above another if it is made at high pressure or temperature. DFT can also misrank two forms, as r²SCAN puts rutile above anatase, and hcp Co above bcc.", "The gap of a halide in r²SCAN is typically 25 to 35% too narrow, by our tests."], "values": {"host_band_gap_eV": 9.12, "stable_charges": [2, 0], "transition_levels": [{"charges": "+2/0", "above_valence_band_eV": 1.49, "below_conduction_band_eV": 7.63}], "formation_energy_with_fermi_level_at_valence_band_top_eV": {"+2": null, "+1": -0.58, "0": 0.72}, "formation_energy_with_fermi_level_in_mid_gap_eV": 0.72, "growth_for_these_energies": {"favours_the_defect": "most", "chemical_potentials_from_elements_at_0_K_eV": {"Cl": -4.79, "F": -6.25}, "in_equilibrium_with": ["solid Ba₇Cl₂F₁₂ from the Materials Project"]}, "capture_of_a_carrier": {"charge_before": 2, "captures": "electron", "zero_phonon_line_eV": 7.43, "relaxation_energy_eV": 4.19, "mean_phonon_energy_meV": null, "huang_rhys_factor": null, "classical_barrier_to_nonradiative_capture_eV": null, "emission_peak_if_radiative_eV": 3.24, "emission_width_at_300_K_eV": 1.27}}, "structure": {"cell": {"a": 6.692, "b": 4.042, "c": 7.929}, "sites": [["Ba", "4c", 0.2492, 0.25, 0.1161], ["F", "4c", 0.3578, 0.25, 0.4308], ["F", "4c", 0.4699, 0.25, 0.8305]], "relaxed_in": "r²SCAN", "starting_structure": "a calculated one from the Materials Project"}, "ground_state": {"method": "r²SCAN", "program": "our DFT code", "energy_above_hull_meV_per_atom": 20, "magnetic_order": "none"}, "notes_on_the_results": {"notes": ["Charges from +4 to −2 were calculated, in a supercell of 48 atoms whose images lie 10.4 Å apart. There, at one mean-value k-point, away from Γ, VASP relaxed 27 defect structures with PBEsol, and then, with r²SCAN, the best at each charge that the defect held. A relaxation stops, often at its first step in the second functional, once it is predicted to gain under 4 meV more in the first or 8 meV in the second, and that gain is counted. One that runs out of steps may have up to 50 meV left. The size correction (after Kumagai and Oba) uses a static permittivity of 10.1 to 11.3 by axis. Of two sites it is on the one that is lowest at a charge of 0, by 0.86 eV in PBEsol. Its other charges were started only there, and on another site its levels may differ.", "Aligned by the mean electrostatic potential, HSE06's valence-band top lies 1.03 eV below r²SCAN's, and its conduction-band bottom 0.34 eV above r²SCAN's, whose gap is 7.75 eV with the supercell's settings. Unless it is said below, a deep level stays put while those edges move, so its depth changes by that edge's shift.", "The formation energies and levels are from single points in our DFT code with r²SCAN, at the same k-point, on the structures that VASP relaxed: the perfect cell's and the defect's at charges of +4, +2, +1 and 0. The elements' energies are our DFT code's too, as the chemical potentials are. The structures, the spins, the orbitals that decide which states count and the relaxation that follows a capture are VASP's. So are r²SCAN's own gap and band edges above, and the energy by which the perfect crystal traps a carrier, which therefore compares only roughly with the energies here.", "The level (+2/0) takes more than one electron at once (negative U), and there the charge +1 lies 0.19 eV higher.", "At a charge of 0, it has 5 Ba at 2.99 to 3.10 Å and 10 F at 3.07 to 3.61 Å, where F had 5 Ba at 2.70 to 3.02 Å and 10 F at 3.09 to 3.58 Å. At a charge of +2, it has 6 F at 1.86 to 3.40 Å and 1 Ba at 3.09 Å, where F had 5 Ba at 2.70 to 3.02 Å and 6 F at 3.09 to 3.26 Å (of which 4 Ba are now 3.17 to 3.42 Å away), and lies 0.5 Å off the site, and one F atom has moved 1.7 Å towards the defect's site.", "At a charge of +2 the defect can capture an electron from the conduction-band bottom, which frees 7.43 eV. The atoms then move, and give 4.19 eV to phonons, so the emission peaks at 3.24 eV. Of that relaxation, 0.67 eV is the correction for the cell's size, mostly for the ions' polarisation beyond it. The motion and its forces are only those within the cell. By the forces that set off that motion, the phonons' mean energy is 54 meV, and so the Huang–Rhys factor is 78. That makes the band 1.12 eV wide at half its height in the cold, and 1.27 eV at 300 K. The two states' parabolas cross 0.63 eV up, which is the classical barrier to capture without light. Any error in HSE06's gap passes into these energies. This capture is at the level (+2/+1), 1.69 eV above the valence-band top and 7.43 eV below the conduction-band bottom. That isn't among the levels above, since the state at a charge of +1 misses being stable by 0.19 eV where it comes nearest. In that state, with one unpaired electron and 57% of the atoms' spin on one Cl, it has 6 F at 2.62 to 3.38 Å and 5 Ba at 3.10 to 3.14 Å, where F had 5 Ba at 2.70 to 3.02 Å and 6 F at 3.09 to 3.26 Å. The atoms' path between the two charges isn't known, so the phonons' energy, the Huang–Rhys factor and the barrier can't be trusted. The electron is taken from its band's edge, though by this method it first traps itself in this crystal, by 0.57 eV, which would lower the zero-phonon line by as much. In our tests in GaN, this method's emission peaks were 0.15 to 0.9 eV too low.", "Cl₂ and F₂ are taken as no richer than at 1000 K and 1 bar, and all else is at 0 K. With the Fermi level near enough to the valence-band top its energy is below zero, so it would form until it had pushed the Fermi level back.", "By this method, the last hole at a charge of +2 is bound hardly more deeply, if at all, than one that traps itself in the perfect crystal, which gains 1.56 eV with its self-interaction avoided. So it may belong or pass to the host, and that charge may not be stable. An electron that might trap itself beside it wasn't sought. Only the nearest neighbours are listed, so longer bonds may be left out. HSE06 often makes so wide a gap too narrow, by a few tenths of an eV or, in the widest, by over 2 eV, so levels may lie further from one edge or both than is given, and one just inside the true gap may be missed. The edges' error also passes into the formation energies of charged states, and of those with a shallow or localised carrier.", "At one or more charges, the potentials at the distant atoms, on which the correction for the supercell's size is aligned, disagree among themselves. So that correction is unusually uncertain there, and the values that it's likeliest to spoil aren't given.", "With two or more holes, this defect may have a lower structure than the search found, since the atoms around it can then bond or move in more ways than were tried. So the values that this is likeliest to change aren't given, and the others are for the structures that were found.", "The remaining notes are on the crystal's structure and ground state.", "The crystal lies 20 meV per atom above another structure of this formula, a measured one (COD 9009004) in space group Fm-3m."]}, "run_times": {"this_property": ["Our DFT code, r²SCAN single point (12 atoms, 54 k-points): 9 s on 4 vCPUs (AMD EPYC).", "Our DFT code, HSE06 single point (12 atoms, 45 k-points): 27 s on 16 vCPUs (AMD EPYC).", "Our DFT code, r²SCAN single point with band energies (12 atoms, 108 k-points, bands at 4 k-points): 12 s on 4 vCPUs (AMD EPYC).", "Our DFT code, r²SCAN DFPT Γ-point phonons, permittivity and Born charges with their ground state (12 atoms, 54 k-points, further k-points of its own for the field's response): 25 s on 16 vCPUs (AMD EPYC).", "pydefect, finite-size charge corrections, 27 runs: 2 to 4 s each on 4 vCPUs (AMD EPYC), summing to 75 s.", "Our DFT code, r²SCAN single point, 5 runs (48 atoms, 1 k-point): from 25 s to 59 s (spin-polarised, charged cell) on 4 vCPUs (Intel Xeon), summing to 3.0 min.", "Its runs, timed or not, include those on the perfect crystal, and any on an element, but not those behind its hull of competing phases."]}}